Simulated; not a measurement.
{"formula": "La2Si", "space_group": "P-62m", "property": "relaxed structure and formation energy", "method": {"name": "r²SCAN", "program": "dft", "known_error": "On alloys and other crystals with few anions or none in our tests, it missed measured formation enthalpies by 0.05 eV per atom and volumes by 1.5% on average. Its competing phases and elements may have used any of our builds. Put on one zero, their energies agreed within 0.13 meV per atom in nine of ten, but about one magnetic run in fifty ended in another state."}, "notes": ["A learned potential took the relaxation's first steps, and DFT finished it. No distortion of lower symmetry was looked for, except any that an order of spins or orbitals brings, so the crystal may be unstable against one.", "The hull is built from a list of measured and predicted phases of these elements, in the same method. Most of those were relaxed by a learned potential and then loosely by DFT, which in a few left the potential's cell as it was.", "The states at the Fermi level are averaged over about 0.1 eV.", "A label such as La1 counts that element's sites, in the structure's order.", "The formation energy is relative to double hcp La and diamond Si.", "Our list of phases has no other structure of this formula, so none was compared."], "caution": "Some of these results are doubtful; see the notes after them.", "values": {"formation_energy_eV_per_atom": -0.595, "energy_above_hull_meV_per_atom": 6, "cohesive_energy_eV_per_atom": 4.77, "band_gap_eV": 0.0, "states_at_fermi_level_per_eV_per_atom": 0.84, "unenhanced_sommerfeld_coefficient_mJ_per_K2_per_mol_of_atoms": 1.97, "density_g_per_cm3": 5.75, "volume_Å3_per_atom": 29.44, "magnetic_order": "antiferromagnetic", "kind_of_order_is_decided_in_this_method": true, "net_moment_μB_per_formula_unit": 0.0, "dimensions_of_bonding": 3, "is_polar": false, "nearest_neighbours_Å": {"La–Si": 3.1}, "neighbours": {"La1": "5 Si (4 at 3.34 and 1 at 3.47 Å) and 6 La (2 at 3.46 and 4 at 3.76 Å)", "La2": "4 Si (2 at 3.10 and 2 at 3.11 Å) and 8 La (2 at 3.46, 4 at 3.76 and 2 at 3.78 Å)", "Si1": "9 La (6 at 3.11 and 3 at 3.47 Å) [tricapped trigonal prism]", "Si2": "9 La (3 at 3.10 and 6 at 3.34 Å)"}, "lowest_mixture_of_other_formulas": [{"formula": "La5Si3", "space_group": "I4/mcm", "share_of_atoms": 0.889, "formation_energy_eV_per_atom": -0.676, "structure_is_from": "the Materials Project"}, {"formula": "La", "share_of_atoms": 0.111}], "energy_above_that_mixture_meV_per_atom": 6}, "structure": {"cell": {"a": 8.306, "c": 4.434}, "sites": [["La", "3f", 0.4172, 0, 0], ["La", "3g", 0.7374, 0, 0.5], ["Si", "1a", 0, 0, 0], ["Si", "2d", "1/3", "2/3", 0.5]], "relaxed_in": "r²SCAN", "before_relaxation": {"source": "a calculated one from the Alexandria database", "space_group": "P-62m", "cell": {"a": 8.187, "c": 4.432}, "sites": [["La", "3f", 0.4273, 0, 0], ["La", "3g", 0.741, 0, 0.5], ["Si", "1a", 0, 0, 0], ["Si", "2d", "1/3", "2/3", 0.5]]}}, "notes_on_the_results": {"notes": ["The relaxed crystal is itself among the listed phases, one from Alexandria.", "DFT often gives a metal weak moments that the real one lacks, so this one's may not be real.", "In its magnetic order, a distortion shifts atoms by up to 0.02 Å, which is averaged out in the structure that is given."]}, "run_times": {"relaxation_and_ground_state": ["The learned potential PET-MAD, first guess at the structure, which DFT may not use (9 atoms): 11 s on 4 vCPUs (AMD EPYC).", "r²SCAN single point, 8 runs (9 atoms): from 15 s (200 k-points, light settings) to 84 s (396 k-points, spin-polarised) on 4 vCPUs (AMD EPYC), summing to 6.5 min.", "r²SCAN single point, 6 runs (18 atoms, spin-polarised): from 25 s (100 k-points, light settings) to 68 s (198 k-points) on 16 vCPUs (AMD EPYC), summing to 4.5 min.", "r²SCAN relaxation, 2 runs (spin-polarised): 30 s (9 atoms, 225 k-points, 6 steps) and 90 s (18 atoms, 72 k-points, 7 steps) on 16 vCPUs (AMD EPYC).", "r²SCAN single point with band energies (18 atoms, 198 k-points, bands at 114 k-points, spin-polarised): 3.1 min on 16 vCPUs (AMD EPYC).", "Together these used 3.0 vCPU-hours."]}}